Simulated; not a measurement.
{"formula": "K3LaCe2Se6", "space_group": "C2/m", "property": "magnetic ordering temperature, exchange couplings and magnons", "method": {"name": "r²SCAN+rVV10 fit to collinear orders' energies, with a classical Monte Carlo", "program": "The DFT code and UppASD 6.0.2", "known_error": "Our tests had too few crystals with such spins to give its error."}, "notes": ["These values belong to the calculated collinear order, which may well not be the real one, and another order would have others.", "The couplings are from the energies of collinear orders, with the relaxed crystal held. 16 runs were made, in cells of up to 24 atoms. The k-meshes have 12 to 27 points.", "The Curie–Weiss temperature is much rougher than an ordering temperature, and can have the wrong sign where couplings compete.", "With the same couplings, quantum spins S would have mean-field and Curie–Weiss temperatures (S + 1)/S times as large as these classical ones.", "The remaining notes are on the crystal's structure and ground state.", "r²SCAN leaves the 4f electron of trivalent Ce at the Fermi level, which can make an insulator a metal. A partly filled 4f shell has several states in r²SCAN, and a calculation can end in one that is up to 0.1 eV per atom above the lowest.", "r²SCAN+rVV10 can choose the wrong magnetic order, or give one to a crystal that really has none."], "caution": "Some of these results are doubtful; see the notes after them.", "structure": {"cell": {"a": 7.592, "b": 13.15, "c": 7.953, "beta": 108.56}, "sites": [["K", "2a", 0, 0, 0], ["K", "4g", 0, 0.3335, 0], ["La", "2d", 0, 0.5, 0.5], ["Ce", "4h", 0, 0.1666, 0.5], ["Se", "4i", 0.2357, 0, 0.7145], ["Se", "8j", 0.2394, 0.332, 0.7144]], "relaxed_in": "r²SCAN+rVV10", "starting_structure": "a calculated one from the Alexandria database"}, "values": {"neel_temperature_K": null}, "ground_state": {"method": "r²SCAN+rVV10", "program": "dft", "energy_above_hull_meV_per_atom": 0, "magnetic_order": "antiferromagnetic", "kind_of_order_is_decided_in_this_method": false}, "notes_on_the_results": {"notes": ["Those differ slightly, which adds to the error of any difference between the runs, and can by itself fail a check.", "Because of the f moments of Ce, none of the figures below is given as a value.", "They are fitted to E = −Σ J e·e over pairs of unit vectors, so a positive J favours parallel spins. There are 7 couplings, out to 8.8 Å, which take in those of longer bonds. Of the couplings, 1 is too small to tell from none, and taken as none. The fit has no separate term for one bond within that reach, at 8.77 Å, so its coupling is either missing or taken in by others. The fit misses the energies by 0.01 meV per spin, where those energies span 0.43 meV per spin. The spins are Ce 1.0 μB, by the orders' net moments. Spin–orbit coupling is left out, and the functional describes the f moments of Ce badly, so what follows may be far from the truth.", "The chief couplings in meV, each with the first atom's number of such neighbours and how their spins lie: Ce–Ce −0.12 (3 at 4.38 Å, opposed), +0.03 (6 at 7.59 Å, parallel), 0.00 (2 at 7.95 Å, opposed), −0.03 (2 at 8.77 Å, opposed).", "All of one atom's couplings add up to: Ce +0.61 meV. In such a sum each counts as positive where it favours this order. In the model, parallel spins lie 0.41 meV per spin above this order, with the structure held.", "Cooled in UppASD, the model ends in another collinear order, 0.01 meV per spin below this order. That gain is 2.8% of the cooled state's energy. In that state the Ce–Ce pairs at 7.95 Å that are opposed in this order have a mean cosine of +1.00. The gain is under twice what the fit misses its own energies by, so it doesn't show which state is really lower.", "In a classical Monte Carlo (UppASD) the cooled state orders at 1.5 K, against 2.4 K in mean field. That state isn't the collinear order that was calculated. In one direction its order has next to no stiffness, since its layers or chains are hardly coupled or since couplings cancel, and a lone layer or chain of such spins never quite orders. So the Monte Carlo's figure is only an estimate: the temperature at which the order spreads across the finite sample that was simulated, or across one of its layers. Whether and where the real crystal orders would depend on its anisotropy and on quantum fluctuations, which are left out. The Curie–Weiss temperature is −0.83 K for these classical spins.", "The remaining notes are on the crystal's structure and ground state.", "The magnetic order is undecided, since the lowest states are too close to rank with confidence.", "The gap depends on the order: in r²SCAN+rVV10 and on the same k-points, another state, with a net moment of 2.0 μB per formula unit, has a gap that is 0.11 eV narrower.", "Beside the open 4f shell of trivalent Ce, the gap in r²SCAN+rVV10 usually opens at the 4f levels, and one of this size was typically a third of HSE06's in our tests."]}, "run_times": {"this_property": ["r²SCAN+rVV10 single point, 2 runs (12 atoms, 3×3×3 k-mesh, spin-polarised): 1.8 to 3.3 min each on 4 vCPUs (Intel Xeon).", "r²SCAN+rVV10 single point, 9 runs (24 atoms, 12 k-points, spin-polarised): 64 s to 2.1 min each on 16 vCPUs (Intel Xeon), summing to 12 min.", "r²SCAN+rVV10 single point, 5 runs (24 atoms, 18 k-points, spin-polarised): 38 to 75 s each on 16 vCPUs (Intel Xeon), summing to 4.3 min.", "UppASD, classical Heisenberg Monte Carlo temperature scan with the model's ground state (2 spins and 13 couplings per cell, supercells of some thousands of spins): 30 s on 16 vCPUs (AMD EPYC).", "Together these used 4.9 vCPU-hours."]}}